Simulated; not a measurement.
{"formula": "YSc5Cu6", "space_group": "Immm", "property": "orbital make-up of the electronic states", "method": {"name": "r²SCAN, with Löwdin's projections of the states", "program": "our DFT code", "known_error": "In our tests on 61 crystals, our DFT code and VASP agreed within 0.05 eV on a centre and 1 point on a share nine times in ten, but another choice of orbitals often changes a share by 10 to 60% of itself, and typically moves a centre by 0.1 eV, or by 0.3 for an early metal's d and 0.7 for a metal's p."}, "notes": ["Our DFT code projects the states on free atoms' orbitals, made orthogonal by Löwdin's method, and our own script averages over energy, so counts and shares are approximate.", "A shell's centre is the mean energy of the middle 80% of its filled states, over all its element's atoms, and its marks are the means around their 10% and 90% points. Its count includes its share of the bonds, so a formally empty shell has one too.", "Energies are from the Fermi level, and states are counted down to −12 eV, or −17 for Y 4d and Sc 3d. A shell may have gaps between its marks, so its centre is a mean and needn't be a level. Weight in a distant band can pull a mark far out, and the centre too.", "Densities of states are of both spins, and are converged to about 5%, except beside narrow peaks and in dips. Those at the Fermi level are averaged over about 0.1 eV, so beside a steep edge they take in its tail.", "The rest of the states lies in shells that aren't named, such as most elements' outer s, or in no orbital, as between the atoms. Most metals' empty p shells aren't projected on, so their neighbours' counts and shares take in part of that weight.", "The d shells of Y and Sc are wide enough to take in part of the neighbours' states, so their weight in the filled states and at the Fermi level can be too high."], "values": {"filled_shells": {"Y 4d": {"electrons_per_atom": 2.5, "centre_eV": -2.07, "lower_mark_eV": -4.3, "upper_mark_eV": -0.3}, "Sc 3d": {"electrons_per_atom": 1.9, "centre_eV": -1.87, "lower_mark_eV": -4.1, "upper_mark_eV": -0.2}, "Cu 3d": {"electrons_per_atom": 9.7, "centre_eV": -3.33, "lower_mark_eV": -3.8, "upper_mark_eV": -2.8}}, "states_at_the_fermi_level_per_eV_per_atom": 0.63, "mean_states_per_eV_per_atom_in_ranges_from_the_fermi_level": {"−1.5 to 0 eV": 0.59, "−0.3 to 0 eV": 0.63, "0 to 0.3 eV": 0.62, "0 to 1.5 eV": 0.84}, "shares_at_the_fermi_level_percent": {"Sc 3d": 52, "Y 4d": 11, "Cu 3d": 8, "the rest": 29}, "states_at_the_fermi_level_per_eV_per_atom_of_its_element": {"Y 4d": 0.79, "Sc 3d": 0.79, "Cu 3d": 0.098}}, "structure": {"cell": {"a": 4.625, "b": 6.569, "c": 13.882}, "sites": [["Y", "2a", 0, 0, 0], ["Sc", "2d", 0.5, 0, 0.5], ["Sc", "4i", 0, 0, 0.3314], ["Sc", "4j", 0.5, 0, 0.1657], ["Cu", "4h", 0, 0.2236, 0.5], ["Cu", "8l", 0, 0.2628, 0.1721]], "relaxed_in": "r²SCAN", "starting_structure": "a calculated one from the Alexandria database"}, "ground_state": {"method": "r²SCAN", "program": "our DFT code", "energy_above_hull_meV_per_atom": 15, "magnetic_order": "none"}, "notes_on_the_results": {"notes": ["Within 1.5 eV of the Fermi level the density of states, per eV and atom and averaged over about 0.1 eV, is highest (1.83) at +0.65 eV. It stays above half of that from +0.48 to +0.88 eV. Within 1.5 eV of the Fermi level it is lowest (0.16) at +1.10 eV."]}, "run_times": {"this_property": ["Our DFT code, r²SCAN single point with density of states (12 atoms, 8×8×8 k-mesh, 15×15×15 k-mesh for the density of states): 50 s on 16 vCPUs (AMD EPYC)."]}}